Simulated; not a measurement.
{"formula": "SbSiTe3", "space_group": "R-3", "property": "lattice thermal conductivity", "of": {"temperature_K": 600}, "method": {"name": "the phonons' Boltzmann equation with three-phonon, four-phonon and isotope scattering, and wave-like tunnelling between branches, on forces from r²SCAN+rVV10", "program": "The DFT code, phono3py 4.13 and FourPhonon 1.3, with our own scripts for the force constants", "known_error": "In our test of r²SCAN+rVV10 near 300 K on 14 crystals of layers or chains, and none of molecules, it was typically a factor of 1.4 from the measured value, and mostly too high."}, "notes": ["The crystal is taken as perfectly ordered, and any mixing of its elements on one kind of site, as in a solid solution, would usually lower the conductivity, and greatly if their masses differ widely.", "The conductivity is a mean over directions, for the perfect lattice as it is at 0 K, whether or not that survives to this temperature.", "The force constants were fitted to the forces in 142 randomly displaced supercells, with Born charges found by perturbation theory with r²SCAN.", "Across weak bonds the value is the least sure: in three layered crystals, other random supercells moved it by 11 to 24%, and the ratio of the best direction to the worst by up to 37%.", "The strongest bonds set the cubic forces' share, which says little of a loosely held atom.", "The carriers' medians are weighted by the heat that each mode carries, and that of the free path needn't be the product of the other two. These medians follow whichever modes still carry the heat, so more scattering can raise them.", "The carriers' speed along a direction is only its part that way, and the figures that name no direction are of the mean.", "Branches are counted from the lowest at each wavevector.", "The phonons' mesh has 1,089 wavevectors, and a listed mode's share of the heat is that of all its equivalent wavevectors together. The modes nearest Γ also stand for the longer waves that the mesh misses, so their shares, and those of the lowest frequencies, depend on the mesh.", "Tunnelling between branches is in the conductivity, and is left out of the shares of the heat and of the medians.", "The grains' walls are taken to scatter every phonon. The values by axis within one grain have the bulk crystal's tunnelling.", "Wavevectors q are in the reciprocal axes of the conventional cell.", "The values leave out spin–orbit coupling.", "The remaining notes are on the crystal's structure and ground state.", "Without spin–orbit coupling, a narrow gap in r²SCAN+rVV10 of a compound of Sb, Te, Hg or Tl can be too wide as well as too narrow.", "With spin–orbit coupling a gap in r²SCAN+rVV10 is usually too narrow, so it needn't be nearer the real one than the gap without."], "caution": "Some of these results are doubtful; see the notes after them.", "values": {"conductivity_W_per_m_K": 1.0, "conductivity_by_axis_W_per_m_K": {"a": 1.4, "b": 1.4, "c": 0.4}, "isotopically_pure_conductivity_W_per_m_K": 1.0, "conductivity_in_100_nm_grains_W_per_m_K": 0.84, "conductivity_by_axis_within_one_100_nm_grain_W_per_m_K": {"a": 1.1, "b": 1.1, "c": 0.3}, "frequency_below_which_heat_is_carried_in_100_nm_grains_cm-1": {"50%": 31, "90%": 86}, "percent_of_heat_by_the_lowest_three_branches_in_100_nm_grains": 65, "lattice_thermal_diffusivity_mm2_per_s": 0.82, "isochoric_heat_capacity_MJ_per_m3_K": 1.26, "heat_carriers": {"median_free_path_nm": 17, "median_speed_km_per_s": 1.6, "median_lifetime_ps": 10.0, "percent_of_heat_capacity_that_carries_half_the_heat": 1.3}, "heat_carriers_along_the_best_direction": {"median_speed_km_per_s": 1.3, "median_lifetime_ps": 9.1, "percent_of_heat_capacity_that_carries_half_the_heat": 0.92}, "heat_carriers_along_the_worst_direction": {"median_speed_km_per_s": 0.94, "median_lifetime_ps": 23, "percent_of_heat_capacity_that_carries_half_the_heat": 0.21}, "frequency_below_which_heat_is_carried_cm-1": {"50%": 27, "90%": 70}, "percent_of_heat_by_frequency_cm-1": {"0 to 20": 34, "20 to 40": 37, "40 to 60": 15, "60 to 80": 5, "80 to 100": 3, "100 to 120": 3, "over 120": 3}, "percent_of_heat_by_branch": {"1": 27, "2": 22, "3": 22, "4": 10, "5": 3, "6": 3, "7 to 30": 13}, "modes_that_carry_the_most_heat": [{"branch": 3, "at": "q = (1/11, 0, 0)", "equivalent_wavevectors": 6, "frequency_cm-1": 17, "speed_km_per_s": 3.3, "lifetime_ps": 34, "percent_of_heat": 5.0}, {"branch": 3, "at": "q = (0, 1/11, 1/3)", "equivalent_wavevectors": 6, "frequency_cm-1": 19, "speed_km_per_s": 3.0, "lifetime_ps": 21, "percent_of_heat": 2.4}, {"branch": 3, "at": "q = (1/11, 0, 1/3)", "equivalent_wavevectors": 6, "frequency_cm-1": 19, "speed_km_per_s": 3.0, "lifetime_ps": 21, "percent_of_heat": 2.4}, {"branch": 1, "at": "q = (0, 1/11, 1/3)", "equivalent_wavevectors": 6, "frequency_cm-1": 11, "speed_km_per_s": 2.0, "lifetime_ps": 42, "percent_of_heat": 2.2}, {"branch": 2, "at": "q = (1/11, 0, 0)", "equivalent_wavevectors": 6, "frequency_cm-1": 10, "speed_km_per_s": 2.1, "lifetime_ps": 35, "percent_of_heat": 2.2}, {"branch": 2, "at": "q = (0, 1/11, 1/3)", "equivalent_wavevectors": 6, "frequency_cm-1": 12, "speed_km_per_s": 1.8, "lifetime_ps": 45, "percent_of_heat": 1.8}, {"branch": 2, "at": "q = (1/11, 0, 1/3)", "equivalent_wavevectors": 6, "frequency_cm-1": 12, "speed_km_per_s": 1.6, "lifetime_ps": 52, "percent_of_heat": 1.7}, {"branch": 3, "at": "q = (0, 0, 1/3)", "equivalent_wavevectors": 2, "frequency_cm-1": 12, "speed_km_per_s": 2.2, "lifetime_ps": 60, "percent_of_heat": 1.6}], "heat_capacity_weighted_anharmonic_linewidth_percent_of_frequency": 4.1, "that_linewidth_without_four_phonon_scattering_percent": 2.5, "cubic_forces_at_classical_thermal_displacements_percent_of_harmonic": 26, "four_phonon_percent_of_heat_carrying_phonons_scattering": 12, "tunnelling_percent_of_conductivity": 14}, "structure": {"cell": {"a": 7.204, "c": 21.642}, "sites": [["Sb", "6c", 0, 0, 0.1666], ["Si", "6c", 0, 0, 0.4468], ["Te", "18f", -0.0001, 0.3321, 0.5904]], "relaxed_in": "r²SCAN+rVV10", "starting_structure": "a calculated one from the Open Quantum Materials Database"}, "ground_state": {"method": "r²SCAN+rVV10", "program": "dft", "energy_above_hull_meV_per_atom": 0, "magnetic_order": "none"}, "notes_on_the_results": {"notes": ["The conductivity would be 14% higher without four-phonon scattering, and 1% lower in the relaxation-time approximation.", "Our own correction for the longest sound waves, which phono3py's mesh samples poorly, gives 9% of the conductivity.", "Tunnelling isn't calculated again for the mean values without four-phonon scattering, with one isotope of each element and in grains, but is held at 0.14 W/(m K).", "By the fitted force constants, the lowest optical mode at Γ is 40 cm⁻¹, with 55% of its kinetic energy on Te and 45% on Sb; and the lowest mode of the waves that double the cell, at q = (0, 0, 3/2), is 18 cm⁻¹, moving the atoms mostly perpendicular to c, with 66% of its kinetic energy on Te and 29% on Sb. Under 40 cm⁻¹ the fit can be off by tens of cm⁻¹, and can hide a weak instability.", "At 600 K its phonons are strongly damped. Heat then also shifts their frequencies, which is left out, and can change the value by a third or more.", "A separate calculation of its harmonic spectrum, by frozen waves, found no imaginary mode at its own wavevectors."]}, "run_times": {"this_property": ["Drawing of randomly displaced supercells: 2 s on 4 vCPUs (AMD EPYC).", "r²SCAN+rVV10 single point, 122 runs: from 7 s (30 atoms, 12 k-points) to 28 s (50 atoms, 12 k-points) on 16 vCPUs (AMD EPYC), summing to 29 min.", "r²SCAN+rVV10 single point, 24 runs (30 atoms, 6 k-points): 13 to 33 s each on 4 vCPUs (AMD EPYC), summing to 8.9 min.", "r²SCAN DFPT permittivity and Born charges with their ground state (10 atoms, 5×5×5 k-mesh, further k-points of its own for the field's response): 3.4 min on 4 vCPUs (AMD EPYC 9R45).", "phono3py and FourPhonon, phonon Boltzmann transport with three-phonon scattering and randomly sampled four-phonon processes, after a fit of force constants to given forces (10 atoms, 1,089 three-phonon q-points): 4.0 min on 16 vCPUs (AMD EPYC).", "Together these used 9.7 vCPU-hours."]}}